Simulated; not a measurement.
{"formula": "TiTa3Se6", "space_group": "P6_322", "property": "magnetic moments under pressure", "method": {"name": "r²SCAN, from cells of slightly less and more volume with the shape and atoms relaxed, at 0 K", "program": "dft", "known_error": "In our tests of r²SCAN on three strongly magnetic metals, the net moment's fall with pressure was within 12% of the measured one in two of them, but three times too small in YFe₂, and in 29 crystals whose d ln m/d ln V was 1 or more, another meta-GGA found no magnetic order in half, and typically differed by a factor of two in the rest."}, "notes": ["The values leave out spin–orbit coupling.", "The remaining notes are on the crystal's structure and ground state.", "Without a U, r²SCAN can turn an insulating sulfide or selenide with moments into a metal, as r²SCAN did GaV₄S₈ in our tests, though most such metals had no gap in HSE06 either.", "r²SCAN can give a metal moments that are too large, or that the real one lacks, and can choose the wrong order."], "caution": "The crystal's structure or ground state is in some doubt; see the notes after the results.", "values": {"log_moment_slope_with_log_volume": 1.65, "hydrostatic_bulk_modulus_GPa": 83.7}, "structure": {"cell": {"a": 6.005, "c": 13.156}, "sites": [["Ti", "2c", "1/3", "2/3", 0.25], ["Ta", "2a", 0, 0, 0], ["Ta", "4f", "1/3", "2/3", 0.0001], ["Se", "12i", 0.0034, 0.333, 0.8733]], "relaxed_in": "r²SCAN", "starting_structure": "a guess, made by putting other elements into another crystal's structure, and relaxing or resizing it with learned potentials"}, "ground_state": {"method": "r²SCAN", "program": "dft", "energy_above_hull_meV_per_atom": 0, "magnetic_order": "ferromagnetic", "kind_of_order_is_decided_in_this_method": false}, "notes_on_the_results": {"notes": ["With 2% less and more volume (steps of 0.02 in ln V), and the shape and atoms relaxed, in the same magnetic order, the pressure changes by +1.76 and −1.59 GPa, which is a bulk modulus of 83.7 GPa. Each 1% of volume changes a by 0.28% and c by 0.45%.", "The integral of the spin density's size, which is 0.14 μB per atom, changes by −3.63% when squeezed and by +2.98% when stretched, so d ln m/d ln V is 1.65. The net moment changes by −0.014 and +0.008 μB per formula unit.", "The remaining notes are on the crystal's structure and ground state.", "The magnetic order is undecided, since the lowest states are too close to rank with confidence."]}, "run_times": {"this_property": ["r²SCAN relaxation in a fixed cell, 8 runs (20 atoms, 240 k-points, spin-polarised): from 98 s (1 step) to 24 min (4 steps) on 16 vCPUs (Intel Xeon), summing to 82 min."]}}